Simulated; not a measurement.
{"series": "TiF4* + AlH3* → AlH3F* + TiF3*, on the clean faces of conductors", "what_changes": "the face", "about": "These values are gathered from the members' own records, and the series may have further members that aren't given here. A pair of members is compared in the methods that have both. The methods disagree on it if two put it in opposite orders, each by more than any stated margin, and it's otherwise too close to tell if one is within that margin. Signs are counted likewise. A percentage is null where the mean size is within the margin. Agreement between methods doesn't show that they're right.", "quantities": [{"quantity": "the reaction's energy, in eV", "methods_and_checks": ["Plane-wave PAW DFT. rev-vdW-DF2 made the structures and vibrations, from starts that learned potentials proposed, and r²SCAN+rVV10, optB88-vdW and RPBE are single points on those structures. optB88-vdW is close kin to rev-vdW-DF2, so their agreement shows little, and RPBE has no dispersion, so it binds large fragments too weakly. A star marks what is adsorbed. Each fragment is alone in its cell on a clean face, where a film that grows is crowded and rough. Energies are electronic, with no zero-point energy unless they say so. Against 9 binding energies of H, O and small molecules on Ru, Rh and Ir, derived from measurements, the mean absolute error was 0.33 eV (29% of the mean size) in rev-vdW-DF2, 0.49 (43%) in r²SCAN+rVV10, 0.33 (29%) in optB88-vdW and 0.29 (25%) in RPBE. In rev-vdW-DF2, all of them were too strong. RPBE's error is mostly that of NH₃ and two alkanes, which it binds too weakly or not at all. In rev-vdW-DF2, 7 differences between them of over 0.2 eV (0.61 on average) were 25% off, and 100% had the right sign. So rev-vdW-DF2 missed our pass mark (0.2 eV and 25%, with differences under 50% off and 85% right in sign). Trends between faces are barely tested. No measured case had a halogen, a precursor or a large ligand, or was on Mo or a compound. In all 26 whole reactions that were checked against tabulated enthalpies (of metal halides, carbonyls and RuO₄), all four methods put the way from the gaseous precursor to the film too far uphill, by a mean 1.6 to 1.9 eV a molecule (47% to 57% of the mean size). Their spread doesn't show this error, and how it's shared among the steps is unknown."], "members": [{"member": "Al₃Ti(110)", "note": "TiF3* has a moment in r²SCAN+rVV10 that differs from rev-vdW-DF2's by over 2 μB, so that energy may include the slab's own magnetism.", "rev-vdW-DF2": 0.58, "r²SCAN+rVV10": 0.52, "optB88-vdW": 0.6, "RPBE": 0.6}, {"member": "γ-TiAl(110)", "note": "AlH3F* is 0.24 eV higher in rev-vdW-DF2 in the lowest pose found with no bond past the usual limit. TiF3* has a moment, but r²SCAN+rVV10 would make the whole slab a magnet. So that method ran without spin, and its energy includes rev-vdW-DF2's change with spin, of -0.01 eV. TiF3* has a moment in RPBE that differs from rev-vdW-DF2's by over 2 μB, so that energy may include the slab's own magnetism.", "rev-vdW-DF2": 0.13, "r²SCAN+rVV10": 0.19, "optB88-vdW": 0.11, "RPBE": 0.06}], "agreement": {"margin": 0.05, "all methods but RPBE": {"on_each_member's_sign": {"agree": 2, "disagree": 0}, "on_each_pair's_order": {"agree": 1, "disagree": 0}}, "all methods": {"on_each_member's_sign": {"agree": 2, "disagree": 0}, "on_each_pair's_order": {"agree": 1, "disagree": 0}}, "r²SCAN+rVV10 against rev-vdW-DF2": {"on_each_member's_sign": {"agree": 2, "disagree": 0}, "on_each_pair's_order": {"agree": 1, "disagree": 0}, "mean_difference": 0.0, "mean_absolute_difference_as_percent_of_the_mean_size": 16.9, "mean_absolute_difference_in_changes_between_members_as_percent_of_their_mean_size": 26.7}, "optB88-vdW against rev-vdW-DF2": {"on_each_member's_sign": {"agree": 2, "disagree": 0}, "on_each_pair's_order": {"agree": 1, "disagree": 0}, "mean_difference": 0.0, "mean_absolute_difference_as_percent_of_the_mean_size": 5.6, "mean_absolute_difference_in_changes_between_members_as_percent_of_their_mean_size": 8.9}, "RPBE against rev-vdW-DF2": {"on_each_member's_sign": {"agree": 2, "disagree": 0}, "on_each_pair's_order": {"agree": 1, "disagree": 0}, "mean_difference": -0.025, "mean_absolute_difference_as_percent_of_the_mean_size": 12.7, "mean_absolute_difference_in_changes_between_members_as_percent_of_their_mean_size": 20.0}}}, {"quantity": "the barrier, as the rise from the reactants to the highest of them, the top and the products, in eV", "methods_and_checks": ["Plane-wave PAW DFT. rev-vdW-DF2 made the structures and vibrations, from starts that learned potentials proposed, and r²SCAN+rVV10, optB88-vdW and RPBE are single points on those structures. optB88-vdW is close kin to rev-vdW-DF2, so their agreement shows little, and RPBE has no dispersion, so it binds large fragments too weakly. A star marks what is adsorbed. Each fragment is alone in its cell on a clean face, where a film that grows is crowded and rough. Energies are electronic, with no zero-point energy unless they say so. Against 15 barriers of small molecules on Ru, Rh, Ir and NiAl, derived from measurements (three are those of functionals that match molecular beams, one of them RPBE), the mean absolute error was 0.41 eV (46% of the mean size) in rev-vdW-DF2, 0.50 (55%) in r²SCAN+rVV10, 0.35 (39%) in optB88-vdW and 0.16 (18%) in RPBE. On average rev-vdW-DF2 put the 7 from the gas 0.56 eV (77%) too low, the 5 splittings on the surface 0.29 eV (31%) too low and the 3 recombinations 0.28 eV (22%) too high. In rev-vdW-DF2, 29 differences between them of over 0.2 eV (0.87 on average) were 58% off, and 86% had the right sign. So rev-vdW-DF2 missed our pass mark (0.2 eV and 25%, with differences under 50% off and 85% right in sign). RPBE met it. Trends between faces are barely tested. No measured case had a halogen, a precursor or a large ligand, or was on Mo or a silicide. In all 26 whole reactions that were checked against tabulated enthalpies (of metal halides, carbonyls and RuO₄), all four methods put the way from the gaseous precursor to the film too far uphill, by a mean 1.6 to 1.9 eV a molecule (47% to 57% of the mean size). Their spread doesn't show this error, and how it's shared among the steps is unknown."], "members": [{"member": "Al₃Ti(110)", "note": "TiF3* has a moment in r²SCAN+rVV10 that differs from rev-vdW-DF2's by over 2 μB, so that energy may include the slab's own magnetism.", "rev-vdW-DF2": 1.03, "r²SCAN+rVV10": 1.12, "optB88-vdW": 1.06, "RPBE": 1.01}, {"member": "γ-TiAl(110)", "note": "AlH3F* is 0.24 eV higher in rev-vdW-DF2 in the lowest pose found with no bond past the usual limit. TiF3* has a moment, but r²SCAN+rVV10 would make the whole slab a magnet. So that method ran without spin, and its energy includes rev-vdW-DF2's change with spin, of -0.01 eV. TiF3* has a moment in RPBE that differs from rev-vdW-DF2's by over 2 μB, so that energy may include the slab's own magnetism.", "rev-vdW-DF2": 0.58, "r²SCAN+rVV10": 0.61, "optB88-vdW": 0.64, "RPBE": 0.64}], "agreement": {"margin": 0.05, "all methods but RPBE": {"on_each_member's_sign": {"agree": 2, "disagree": 0}, "on_each_pair's_order": {"agree": 1, "disagree": 0}}, "all methods": {"on_each_member's_sign": {"agree": 2, "disagree": 0}, "on_each_pair's_order": {"agree": 1, "disagree": 0}}, "r²SCAN+rVV10 against rev-vdW-DF2": {"on_each_member's_sign": {"agree": 2, "disagree": 0}, "on_each_pair's_order": {"agree": 1, "disagree": 0}, "mean_difference": 0.06, "mean_absolute_difference_as_percent_of_the_mean_size": 7.5, "mean_absolute_difference_in_changes_between_members_as_percent_of_their_mean_size": 13.3}, "optB88-vdW against rev-vdW-DF2": {"on_each_member's_sign": {"agree": 2, "disagree": 0}, "on_each_pair's_order": {"agree": 1, "disagree": 0}, "mean_difference": 0.045, "mean_absolute_difference_as_percent_of_the_mean_size": 5.6, "mean_absolute_difference_in_changes_between_members_as_percent_of_their_mean_size": 6.7}, "RPBE against rev-vdW-DF2": {"on_each_member's_sign": {"agree": 2, "disagree": 0}, "on_each_pair's_order": {"agree": 1, "disagree": 0}, "mean_difference": 0.02, "mean_absolute_difference_as_percent_of_the_mean_size": 5.0, "mean_absolute_difference_in_changes_between_members_as_percent_of_their_mean_size": 17.8}}}]}